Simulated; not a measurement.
{"formula": "Ca2CoSbO6", "space_group": "P2_1/m", "property": "magnetic ground state among collinear orders", "method": {"name": "r²SCAN+U (U = 2.3 eV on Co)", "program": "dft", "known_error": "On oxides and halides with a U in our tests, it told rightly whether a magnet has a net moment or is an antiferromagnet in 158 of 184, missed measured ordered moments by 0.3 μB on average, and gave an order to 10 of 11 that really have none. Its competing phases and elements may have used any of our builds. Put on one zero, their energies agreed within 0.13 meV per atom in nine of ten, but about one magnetic run in fifty ended in another state."}, "notes": ["The moments are spins alone, and a site's is that within a sphere whose radius is about 0.4 of its atom's shortest bond.", "A label such as O3 counts that element's sites, in the structure's order.", "The values with spin–orbit coupling rest on a further run, with no atom moved and the spins started along c. All the others leave it out.", "In our tests on oxides, the gap in r²SCAN with a U missed measured ones by 0.5 eV on average, and was about as often too wide as too narrow."], "caution": "Some of these results are doubtful; see the notes after them.", "structure": {"cell": {"a": 5.445, "b": 7.593, "c": 5.613, "beta": 90.16}, "sites": [["Ca", "2e", 0.0172, 0.25, 0.4349], ["Ca", "2e", 0.4907, 0.25, 0.9552], ["Co", "2a", 0, 0, 0], ["Sb", "2d", 0.5, 0, 0.5], ["O", "2e", 0.6033, 0.25, 0.5335], ["O", "2e", 0.9258, 0.25, 0.0198], ["O", "4f", 0.2084, 0.046, 0.6957], ["O", "4f", 0.3072, 0.049, 0.2098]], "relaxed_in": "r²SCAN+U (U = 2.3 eV on Co)", "starting_structure": "a calculated one from the Alexandria database"}, "values": {"magnetic_order": "antiferromagnetic", "kind_of_order_is_decided_in_this_method": false, "net_moment_μB_per_formula_unit": 0.0, "site_moments_μB": {"Co": [2.97, -2.97], "O3": [0.05, -0.05], "O4": [0.05, -0.05]}, "with_spin_orbit": {"sizes_of_spin_moments_μB": {"Co": 2.96}}, "without_it_on_the_same_k_points": {"sizes_of_spin_moments_μB": {"Co": 2.97}}, "list_of_orders": [{"order": "the ground state's order (spins opposed in all of the Co–Co pairs at 3.80 Å, all at 5.45 Å and all at 5.62 Å)", "energy_meV_per_magnetic_atom": -134}, {"order": "spins opposed in all of the Co–Co pairs at 3.80 Å, none at 5.45 Å and all at 5.62 Å", "energy_meV_per_magnetic_atom": -132}, {"order": "spins opposed in all of the Co–Co pairs at 3.80 Å, all at 5.45 Å and none at 5.62 Å", "energy_meV_per_magnetic_atom": -131}, {"order": "spins opposed in all of the Co–Co pairs at 3.80 Å, none at 5.45 Å and none at 5.62 Å", "energy_meV_per_magnetic_atom": -130}, {"order": "parallel spins", "energy_meV_per_magnetic_atom": 0}]}, "ground_state": {"method": "r²SCAN+U", "program": "dft", "energy_above_hull_meV_per_atom": 41}, "notes_on_the_results": {"notes": ["By their coarse meshes of k-points, the list's energies can be several meV off.", "Spins are opposed in all of the Co–Co pairs at 3.80 Å and in all at 5.44 Å. The pairs that O bridges at over 140° are Co–O–Co at 3.80 Å (155°), all opposed.", "This is the lowest state found from 13 collinear starts. The list's distances and energies, per Co, are from rougher runs with fewer k-points, on the structure relaxed from parallel spins. With the two compared states relaxed and with the full k-points, this state lies 137 meV per Co below parallel spins. The list leaves out further states, from −74 up.", "The electrons with a U may settle in several states, and this is the lowest that a search found in this cell."]}}